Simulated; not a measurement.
{"formula": "BaAuSF", "space_group": "Cmme", "property": "electric field gradients and quadrupole couplings", "method": {"name": "r²SCAN", "program": "dft", "known_error": "These runs use's own PAW data, which differ from the ground state's."}, "notes": ["The gradients are for atoms at rest. Vzz is the tensor's principal value of largest size. A coupling is the size of eQVzz/h, for the isotope's tabulated quadrupole moment Q (Stone, IAEA, INDC(NDS)-0833, 2021).", "Spin–orbit coupling is left out, which can move the gradients at and beside Au. In our tests it moved some heavy elements' by next to nothing, and Bi's in Bi₂Se₃ by over half.", "The remaining notes are on the crystal's structure and ground state.", "In our tests on compounds of Rh, Ir, Pd, Pt or Au with oxygen or a halogen, the gap in r²SCAN was typically 30 to 50% narrower than HSE06's, which may itself be too wide.", "With spin–orbit coupling a gap in r²SCAN is usually too narrow, so it needn't be nearer the real one than the gap without."], "structure": {"cell": {"a": 6.247, "b": 6.217, "c": 9.185}, "sites": [["Ba", "4g", 0, 0.25, 0.3389], ["Au", "4e", 0.25, 0.25, 0], ["S", "4g", 0, 0.25, 0.8078], ["F", "4b", 0.25, 0, 0.5]], "relaxed_in": "r²SCAN", "starting_structure": "a guess, made by putting other elements into another crystal's structure, and relaxing or resizing it with learned potentials"}, "values": {"sites": {"Ba": {"Vzz_1e21_V_per_m2": -4.12, "asymmetry": 0.24, "isotope": "137Ba", "quadrupole_coupling_size_MHz": 23.5, "highest_NQR_line_MHz": 11.9}, "Au": {"Vzz_1e21_V_per_m2": -42.8, "asymmetry": 0.66, "Vzz_axis": "towards a neighbouring S", "isotope": "197Au", "quadrupole_coupling_size_MHz": 566, "highest_NQR_line_MHz": 303}, "S": {"Vzz_1e21_V_per_m2": -12.1, "asymmetry": 0.04, "isotope": "33S", "quadrupole_coupling_size_MHz": 20.3, "highest_NQR_line_MHz": 10.2}, "F": {"Vzz_1e21_V_per_m2": 0.175, "asymmetry": 0.15}}}, "ground_state": {"method": "r²SCAN", "program": "dft", "energy_above_hull_meV_per_atom": 0, "magnetic_order": "none"}, "notes_on_the_results": {"notes": ["By Löwdin's projections in the DFT code, Au's d orbitals hold 9.67 electrons, and dxy + dx²−y² − (dxz + dyz)/2 − dz² is +0.21, with z along the axis of Vzz. These counts move charge from anions to cations, so they compare only between sites with like neighbours, and to about 0.03 electron. A positive imbalance makes Vzz more positive, but uneven p orbitals, which aren't counted, often outweigh it.", "The gradient at Au is less sure than the known error says. Those of linear gold(I) were 11 to 38% too small, and those of square-planar gold(III) up to 1.9 mm/s off, most of all where the measured one is near zero."]}, "run_times": {"this_property": ["r²SCAN single point with electric field gradients (8 atoms, 200 k-points): 31 s on 4 vCPUs (Intel Xeon).", "r²SCAN single point (8 atoms, 200 k-points): 17 s on 4 vCPUs (AMD EPYC).", "Together these used 3.2 vCPU-minutes."]}}